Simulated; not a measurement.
{"formula": "K2PdBr4", "space_group": "P4/mmm", "property": "band gap under pressure", "method": {"name": "r²SCAN+rVV10, from cells of slightly less and more volume with the shape and atoms relaxed, at 0 K", "program": "dft", "known_error": "In our tests of r²SCAN on nine mostly stiff crystals without moments, the gap's dE/d ln V was on average 1.0 eV from the measured one and its dE/dP 7 meV per GPa, though a soft crystal's error per GPa can be many times that."}, "notes": ["The remaining notes are on the crystal's structure and ground state.", "In our tests on compounds of Rh, Ir, Pd, Pt or Au with oxygen or a halogen, the gap in r²SCAN+rVV10 was typically 30 to 50% narrower than HSE06's, which may itself be too wide."], "structure": {"cell": {"a": 7.362, "c": 4.205}, "sites": [["K", "2e", 0, 0.5, 0.5], ["Pd", "1a", 0, 0, 0], ["Br", "4j", 0.2358, 0.2358, 0]], "relaxed_in": "r²SCAN+rVV10", "starting_structure": "a measured one from the Crystallography Open Database"}, "values": {"gap_slope_with_pressure_meV_per_GPa": -96.4, "gap_slope_with_log_volume_eV": 1.44, "least_direct_gap_slope_with_log_volume_eV": 1.34, "hydrostatic_bulk_modulus_GPa": 14.9}, "ground_state": {"method": "r²SCAN+rVV10", "program": "dft", "energy_above_hull_meV_per_atom": 0, "band_gap_eV": 1.34, "magnetic_order": "none"}, "notes_on_the_results": {"notes": ["With 2% less and more volume (steps of 0.02 in ln V), and the shape and atoms relaxed, the pressure changes by +0.31 and −0.29 GPa, which is a bulk modulus of 14.9 GPa. Each 1% of volume changes a by 0.29% and c by 0.42%.", "The r²SCAN+rVV10 gap changes by −30 meV when squeezed and by +27 meV when stretched, so dE/d ln V is 1.44 eV and dE/dP is −96.4 meV per GPa.", "The least direct gap changes by −28 meV when squeezed and by +25 meV when stretched, so its dE/d ln V is 1.34 eV and its dE/dP is −89.9 meV per GPa."]}, "run_times": {"this_property": ["r²SCAN+rVV10 relaxation in a fixed cell, 5 runs (7 atoms, 160 k-points): from 6 s (1 step) to 8 s (2 steps) on 16 vCPUs (AMD EPYC), summing to 35 s.", "r²SCAN+rVV10 single point with band energies, 3 runs (7 atoms, bands at 27 k-points): from 11 s (54 k-points) to 14 s (48 k-points) on 4 vCPUs (AMD EPYC), summing to 36 s.", "Together these used 12 vCPU-minutes."]}}